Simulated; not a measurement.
{"formula": "CaPd4In3", "space_group": "P4/mmm", "property": "relaxed structure and formation energy", "method": {"name": "r²SCAN", "program": "dft", "known_error": "On alloys and other crystals with few anions or none in our tests, it missed measured formation enthalpies by 0.05 eV per atom and volumes by 1.5% on average. Its competing phases and elements may have used any of our builds. Put on one zero, their energies agreed within 0.13 meV per atom in nine of ten, but about one magnetic run in fifty ended in another state."}, "notes": ["A learned potential took the relaxation's first steps, and DFT finished it. No distortion of lower symmetry was looked for, except any that an order of spins or orbitals brings, so the crystal may be unstable against one.", "The hull is built from a list of measured and predicted phases of these elements, in the same method. Most of those were relaxed by a learned potential and then loosely by DFT, which in a few left the potential's cell as it was.", "In our tests the cohesive energies of 22 transition metals missed by 0.4 eV per atom on average, and a compound carries its elements' errors in proportion.", "The states at the Fermi level are averaged over about 0.1 eV.", "A label such as In1 counts that element's sites, in the structure's order.", "The formation energy is relative to fcc Ca, fcc Pd (ferromagnetic in r²SCAN, unlike the real metal; the moments lower that metal by about 10 meV per Pd atom) and tetragonal In.", "Our list of phases has no other structure of this formula, so none was compared."], "values": {"formation_energy_eV_per_atom": -0.64, "energy_above_hull_meV_per_atom": 40, "cohesive_energy_eV_per_atom": 3.85, "band_gap_eV": 0.0, "states_at_fermi_level_per_eV_per_atom": 0.38, "unenhanced_sommerfeld_coefficient_mJ_per_K2_per_mol_of_atoms": 0.9, "density_g_per_cm3": 9.21, "volume_Å3_per_atom": 18.27, "magnetic_order": "none", "dimensions_of_bonding": 3, "is_polar": false, "nearest_neighbours_Å": {"Pd–In": 2.8, "Ca–Pd": 2.95}, "neighbours": {"Ca": "8 Pd at 2.95 Å and 6 In (4 at 3.31 and 2 at 3.33 Å)", "Pd": "6 In (4 at 2.80 and 2 at 2.95 Å), 2 Ca at 2.95 Å and 5 Pd (1 at 3.07 and 4 at 3.31 Å)", "In1": "8 Pd at 2.80 Å, 4 In at 3.31 Å and 2 Ca at 3.33 Å", "In2": "8 Pd at 2.95 Å, 4 Ca at 3.31 Å and 2 In at 3.33 Å", "In3": "8 Pd at 2.80 Å and 6 In (4 at 3.31 and 2 at 3.33 Å)"}, "lowest_mixture_of_other_formulas": [{"formula": "CaPd3In2", "space_group": "P6mm", "share_of_atoms": 0.75, "formation_energy_eV_per_atom": -0.715, "structure_is_from": "our own calculations"}, {"formula": "Pd13In9", "space_group": "P-3m1", "share_of_atoms": 0.131, "formation_energy_eV_per_atom": -0.588, "structure_is_by_analogy": true}, {"formula": "Pd2In3", "space_group": "P-3m1", "share_of_atoms": 0.119, "formation_energy_eV_per_atom": -0.556, "structure_is_from": "the Materials Project"}], "energy_above_that_mixture_meV_per_atom": 40}, "structure": {"cell": {"a": 4.686, "c": 6.656}, "sites": [["Ca", "1a", 0, 0, 0], ["Pd", "4i", 0, 0.5, 0.2695], ["In", "1b", 0, 0, 0.5], ["In", "1c", 0.5, 0.5, 0], ["In", "1d", 0.5, 0.5, 0.5]], "relaxed_in": "r²SCAN", "before_relaxation": {"source": "a calculated one from the Alexandria database", "space_group": "P4/mmm", "cell": {"a": 4.695, "c": 6.812}, "sites": [["Ca", "1a", 0, 0, 0], ["Pd", "4i", 0, 0.5, 0.2685], ["In", "1b", 0, 0, 0.5], ["In", "1c", 0.5, 0.5, 0], ["In", "1d", 0.5, 0.5, 0.5]]}}, "notes_on_the_results": {"notes": ["The relaxed crystal is itself among the listed phases, one from Alexandria.", "No lower state came from starting with parallel spins."]}, "run_times": {"relaxation_and_ground_state": ["The learned potential PET-MAD, first guess at the structure, which DFT may not use (8 atoms): 10 s on 4 vCPUs (Intel Xeon).", "r²SCAN single point, 5 runs (8 atoms): from 8 s (64 k-points, spin-polarised) to 17 s (640 k-points) on 4 vCPUs (AMD EPYC), summing to 58 s.", "r²SCAN relaxation (8 atoms, 256 k-points, 5 steps): 20 s on 4 vCPUs (AMD EPYC).", "r²SCAN relaxation (8 atoms, 640 k-points, 4 steps): 9 s on 16 vCPUs (AMD EPYC).", "r²SCAN single point with band energies (8 atoms, 294 k-points, bands at 157 k-points): 15 s on 4 vCPUs (AMD EPYC).", "Together these used 9.3 vCPU-minutes."]}}